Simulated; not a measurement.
{"formula": "NbV8Al2", "space_group": "C2/m", "property": "orbital make-up of the electronic states", "method": {"name": "r²SCAN, with Löwdin's projections of the states", "program": "our DFT code", "known_error": "In our tests on 61 crystals, our DFT code and VASP agreed within 0.05 eV on a centre and 1 point on a share nine times in ten, but another choice of orbitals often changes a share by 10 to 60% of itself, and typically moves a centre by 0.1 eV, or by 0.3 for an early metal's d and 0.7 for a metal's p."}, "notes": ["Our DFT code projects the states on free atoms' orbitals, made orthogonal by Löwdin's method, and our own script averages over energy, so counts and shares are approximate.", "A shell's centre is the mean energy of the middle 80% of its filled states, over all its element's atoms, and its marks are the means around their 10% and 90% points. Its count includes its share of the bonds, so a formally empty shell has one too.", "Energies are from the Fermi level, and states are counted down to −17 eV. A shell may have gaps between its marks, so its centre is a mean and needn't be a level. Weight in a distant band can pull a mark far out, and the centre too.", "Densities of states are of both spins, and are converged to about 5%, except beside narrow peaks and in dips. Those at the Fermi level are averaged over about 0.1 eV, so beside a steep edge they take in its tail.", "The rest of the states lies in shells that aren't named, such as most elements' outer s, or in no orbital, as between the atoms. Most metals' empty p shells aren't projected on, so their neighbours' counts and shares take in part of that weight.", "The remaining notes are on the crystal's structure and ground state.", "r²SCAN can give a metal moments that are too large, or that the real one lacks, and can choose the wrong order."], "values": {"filled_shells": {"Nb 4d": {"electrons_per_atom": 4.5, "centre_eV": -2.19, "lower_mark_eV": -3.5, "upper_mark_eV": -0.7}, "V 3d": {"electrons_per_atom": 3.9, "centre_eV": -1.61, "lower_mark_eV": -3.2, "upper_mark_eV": -0.4}, "Al 3p": {"electrons_per_atom": 2.6, "centre_eV": -3.13, "lower_mark_eV": -6.1, "upper_mark_eV": -0.9}}, "states_at_the_fermi_level_per_eV_per_atom": 0.86, "mean_states_per_eV_per_atom_in_ranges_from_the_fermi_level": {"−1.5 to 0 eV": 1.19, "−0.3 to 0 eV": 0.79, "0 to 0.3 eV": 1.07, "0 to 1.5 eV": 0.9}, "shares_at_the_fermi_level_percent": {"V 3d": 80, "Nb 4d": 7, "Al 3p": 4, "the rest": 9}, "states_at_the_fermi_level_per_eV_per_atom_of_its_element": {"Nb 4d": 0.64, "V 3d": 0.95, "Al 3p": 0.21}}, "structure": {"cell": {"a": 14.433, "b": 4.222, "c": 5.193, "beta": 89.63}, "sites": [["Nb", "2a", 0, 0, 0], ["V", "4i", 0.0922, 0, 0.4538], ["V", "4i", 0.1789, 0, 0.9275], ["V", "4i", 0.3591, 0, 0.8139], ["V", "4i", 0.4578, 0, 0.2722], ["Al", "4i", 0.2763, 0, 0.3545]], "relaxed_in": "r²SCAN", "starting_structure": "a calculated one from the Alexandria database"}, "ground_state": {"method": "r²SCAN", "program": "our DFT code", "energy_above_hull_meV_per_atom": 125, "magnetic_order": "antiferromagnetic"}, "notes_on_the_results": {"notes": ["Within 1.5 eV of the Fermi level the density of states, per eV and atom and averaged over about 0.1 eV, is highest (1.73) at −1.25 eV. It stays above half of that from −2.18 to −0.28 eV, which reaches beyond those 1.5 eV. Within 1.5 eV of the Fermi level it is lowest (0.71) at +0.45 eV."]}, "run_times": {"this_property": ["Our DFT code, r²SCAN single point with density of states (22 atoms, 324 k-points, 1,792-point k-mesh for the density of states, spin-polarised): 7.5 min on 16 vCPUs (Intel Xeon)."]}}